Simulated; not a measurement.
{"formula": "Hf5Fe4In", "space_group": "P4/mmm", "property": "Bader charges", "method": {"name": "r²SCAN, with Bader's analysis of the density", "program": "our DFT code", "known_error": "In our tests on over 100 crystals, our DFT code's and VASP's mean charges of an element differed by 0.01 e in the median, and by about 0.3 e at most, in perchlorates, where our DFT code's match a calculation with all the electrons."}, "notes": ["Sites are numbered by element in the order of the structure's list, and are given only where an element's atoms differ by 0.05 e or more.", "A Bader charge is not an oxidation state: in a salt it's usually smaller, and in an alloy it also counts how the atoms share the space.", "Our own script averages the atoms' charges, and gives any maximum of the density on a bond between two like atoms of a non-metal or metalloid to those atoms.", "Electrons between the atoms, as in an electride, count as an atom's unless the density has a maximum there.", "The values leave out spin–orbit coupling.", "The remaining notes are on the crystal's structure and ground state.", "r²SCAN puts the magnetic metals Cr, Fe and Co too low in energy beside many of their compounds, so one that has been made can seem unstable, most of all where that element is among its competing phases.", "r²SCAN can give a metal moments that are too large, or that the real one lacks, and can choose the wrong order."], "caution": "The crystal's structure or ground state is in some doubt; see the notes after the results.", "values": {"mean_charges_e": {"Hf": 1.19, "Fe": -1.28, "In": -0.86}, "charges_of_unlike_sites_e": {"Hf1": 1.26, "Hf2": 1.27, "Hf3": 1.09}, "mean_basin_volumes_Å3": {"Hf": 14.9, "Fe": 17.4, "In": 24.5}}, "structure": {"cell": {"a": 3.16, "c": 16.837}, "sites": [["Hf", "1a", 0, 0, 0], ["Hf", "2g", 0, 0, 0.186], ["Hf", "2g", 0, 0, 0.3719], ["Fe", "2h", 0.5, 0.5, 0.0938], ["Fe", "2h", 0.5, 0.5, 0.2836], ["In", "1d", 0.5, 0.5, 0.5]], "relaxed_in": "r²SCAN", "starting_structure": "a calculated one from the Alexandria database"}, "ground_state": {"method": "r²SCAN", "program": "our DFT code", "energy_above_hull_meV_per_atom": 85, "magnetic_order": "antiferromagnetic"}, "notes_on_the_results": {"notes": ["The remaining notes are on the crystal's structure and ground state.", "In its magnetic order, a distortion strains the crystal by up to 0.9%, which is averaged out in the structure that is given."]}, "run_times": {"this_property": ["Our DFT code, r²SCAN single point with Bader charges (20 atoms, 256 k-points, spin-polarised): 99 s on 16 vCPUs (AMD EPYC)."]}}